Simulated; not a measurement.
{"material": "amorphous Co₇₅B₂₀Ni₅", "nominal_atomic_percent": {"B": 20.0, "Co": 75.0, "Ni": 5.0}, "how_its_cells_were_made": "The learned potential PET-OMat-S 1.0 cooled 4 melts of about 100 atoms (starting temperature 2400 to 2700 K) at 67 to 75 K/ps, with its pressure corrected to DFT's, to 45% of their starting temperature, and then to 300 K in a few ps. VASP, in r²SCAN at one k-point, with collinear spin from a ferromagnetic start, then relaxed each glass's atoms and volume at 0 K. So fast a quench leaves more disorder than a real glass has, and the composition may really crystallise or unmix.", "cell": "Number 1 of 4. One cell's values scatter about the glass's.", "atoms_in_the_cell": {"B": 20, "Co": 74, "Ni": 5}, "structure": {"method": "A learned potential's quench, relaxed in r²SCAN by VASP.", "cubic_cell_side_angstrom": 9.883, "positions_angstrom": {"B": [[8.24, 9.13, 1.01], [4.62, 1.01, 1.74], [2.33, 3.78, 4.72], [5.5, 2.34, 4.54], [9.39, 2.01, 0.48], [7.25, 9.01, 5.99], [9.54, 1.56, 3.73], [6.18, 7.17, 3.44], [3.66, 8.66, 5.44], [9.5, 5.45, 7.68], [2.69, 0.03, 8.29], [5.48, 5.66, 7.27], [8.8, 5.0, 0.96], [6.72, 2.38, 1.73], [9.53, 5.55, 3.99], [3.11, 8.75, 3.69], [5.24, 8.49, 0.47], [6.5, 6.38, 8.57], [2.48, 5.68, 1.97], [5.72, 5.51, 3.09]], "Co": [[0.95, 9.71, 3.87], [6.82, 4.45, 0.97], [4.82, 8.88, 2.39], [4.41, 0.04, 6.99], [4.4, 4.73, 1.89], [2.21, 3.78, 2.58], [2.08, 1.83, 4.16], [2.23, 0.43, 6.08], [4.12, 0.28, 9.73], [8.31, 9.82, 4.39], [8.37, 6.1, 9.22], [4.94, 5.41, 9.51], [1.38, 0.83, 9.86], [0.33, 9.33, 1.63], [6.0, 6.76, 1.39], [6.2, 1.02, 3.19], [9.64, 8.19, 9.49], [1.33, 4.38, 8.24], [7.33, 8.63, 2.67], [2.91, 2.26, 0.94], [3.66, 6.97, 0.89], [4.05, 6.8, 3.46], [2.97, 2.08, 8.34], [5.93, 5.88, 5.1], [8.81, 7.15, 1.39], [4.13, 2.46, 3.0], [2.97, 6.23, 8.42], [1.11, 6.18, 0.17], [2.89, 4.42, 0.12], [7.6, 5.51, 6.93], [6.16, 7.62, 6.94], [9.49, 3.8, 6.49], [5.6, 8.53, 4.81], [6.43, 0.01, 8.25], [4.15, 0.48, 4.37], [6.33, 3.64, 3.28], [8.65, 3.41, 2.32], [4.62, 7.86, 8.61], [6.35, 0.29, 0.83], [7.73, 2.5, 7.18], [9.74, 7.56, 3.56], [4.15, 4.48, 4.41], [0.83, 7.01, 7.84], [0.24, 2.1, 8.21], [0.33, 3.57, 4.2], [1.97, 7.7, 5.0], [4.01, 6.64, 6.12], [5.34, 2.1, 7.97], [3.94, 2.34, 5.84], [1.77, 2.87, 6.45], [7.08, 8.1, 9.57], [9.82, 6.26, 5.78], [2.7, 0.27, 2.24], [2.07, 5.3, 6.25], [8.34, 1.05, 2.05], [0.68, 9.62, 7.83], [6.26, 0.95, 5.8], [1.94, 7.69, 2.34], [3.94, 4.24, 7.44], [0.38, 5.37, 2.23], [7.86, 2.32, 4.65], [5.07, 2.79, 0.39], [8.45, 7.8, 7.43], [7.78, 5.79, 2.9], [0.06, 1.45, 5.73], [6.4, 4.1, 8.46], [1.84, 5.67, 4.0], [8.03, 4.6, 4.87], [0.01, 8.67, 5.8], [8.8, 3.91, 8.9], [6.02, 3.67, 6.01], [8.4, 0.36, 7.01], [2.65, 8.24, 7.21], [0.79, 1.84, 2.16]], "Ni": [[8.71, 0.41, 9.4], [7.37, 2.25, 9.71], [2.17, 8.43, 9.64], [0.68, 3.6, 0.59], [7.8, 7.38, 4.93]]}}, "density": {"method": "The volume that VASP's r²SCAN gave after the learned potential's quench.", "known_error": "Against 31 measured amorphous metals it was 3% high on average, and its root-mean-square error in a change was 9%.", "g_per_cm3": 8.38}}